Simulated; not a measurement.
{"reaction": "HfCl3(OMe) → HfCl3 + OMe", "what": "Loss of OMe from trichloro(methoxo)hafnium as a radical, in the gas", "ligands": {"OMe": "methoxo"}, "about": "Each species is calculated as one uncharged molecule in vacuum, in its lowest form found, whatever its form in a real solid, liquid or vapour. Molecules are chosen to fill series, and some have never been made.", "series": ["Loss of OMe from MCl3(OMe) as a radical, in the gas", "Loss of X from HfCl3X as a radical, in the gas", "Loss of OMe from Hf(OMe)Z3 as a radical, in the gas", "Loss of OMe from Hf(OMe)ₙCl₄₋ₙ as a radical, in the gas"], "method": {"program": "The DFT code, in Gaussian basis sets, with all electrons and scalar relativity (X2C).", "structures": "Shapes, conformers and spins were searched with the learned potential OrbMol-v2. The lowest few of each spin were then relaxed in PBE0-D3(BJ), which also gave the harmonic vibrations. That used x2c-TZVPPall on C and H, and the energies' basis on other atoms.", "energies": "Single points on those structures, each with a search for lower electronic states, in x2c-TZVPPall (quadruple zeta from K on) with added diffuse functions, and with no counterpoise correction. Open shells are unrestricted, and so is a singlet where that lowers it. Each species has the spin that is lowest in ωB97M-V, which is the main method. ωB97M(2) is a double hybrid. Its second-order term can fail badly for a partly filled d shell, above all in the first row.", "CCSD(T)": "On restricted Hartree–Fock orbitals, in x2c-TZVPPall, plus MP2's change on going to x2c-QZVPPall with added diffuse functions. Hf to Hg instead have cc-pwCVTZ-PP and cc-pwCVQZ-PP, with core potentials. The valence is correlated, with any shells just under it, and the rest is frozen. It isn't extrapolated to a complete basis.", "thermal_terms": "An ideal gas at 1 bar, of rigid rotors with PBE0-D3(BJ)'s unscaled harmonic vibrations. The entropy of modes under about 100 cm⁻¹ is damped by Grimme's formula. Only one conformer counts, so entropies and free energies of floppy molecules are rough. All the methods share these terms, and the spin–orbit shift.", "charges_and_bond_orders": "Intrinsic charges and spin populations come from the DFT code's own form of intrinsic atomic orbitals, and bond orders are Wiberg–Mayer indices in similar orbitals.", "spin_orbit_coupling": "Its shift is that of self-consistent two-component PBE0, in a triple-zeta basis with spin–orbit core potentials on heavy atoms. A light degenerate radical has its first-order lowering instead, and a free F, Cl or Br atom has its hydride's shift plus that lowering (an atom's from the DFT code's built-in PBE atom)."}, "check_against_measurements": "This reaction counts as unchecked, as the check had too few cases like it. On 30 measured transition metals' bond enthalpies (nearly all to F, Cl or methyl, and none of them to Zr or Hf), ωB97M-V is off by a mean of 18 kJ/mol (4.8%), and passes the marks that were set beforehand.", "check_of_the_search": "Of 139 random reactions that were searched again, with 2.5 times the effort and other random starts, 0 of 263 species and 2 of 32 saddles came out over 4 kJ/mol lower. The largest fall in a barrier was 41 kJ/mol (13%). The reaction enthalpies moved by a mean of 0.1 kJ/mol (0.04%). That leaves out 1 whose repeat hadn't ended.", "products_less_reactants": {"enthalpy_at_298_K_kJ_per_mol": {"ωB97M-V": 506.0, "PBE0-D3(BJ)": 491.0, "r²SCAN-D4": 491.0, "ωB97M(2)": 515.4, "CCSD(T)": 525.0}, "agreement": "The 5 values agree on its sign. They span 34 kJ/mol, or 7% of ωB97M-V's.", "its_parts_kJ_per_mol": {"ωB97M-V electronic energy": 521.3, "spin–orbit shift": -1.5, "PBE0-D3(BJ) zero-point energy": -15.0, "heating to 298 K": 1.1}, "PBE0-D3(BJ)_entropy_at_298_K_J_per_mol_K": 163, "ωB97M-V_Gibbs_energy_at_1_bar_kJ_per_mol": {"298 K": 457, "500 K": 422, "700 K": 388}, "D3(BJ)_dispersion's_part_of_PBE0's_value_kJ_per_mol": 7.7}, "the_broken_bond_in_PBE0-D3(BJ)": {"ligand": "OMe", "distances_Å": {"Hf–O": 1.86}, "bond_order": 1.16, "relaxed_force_constant_N_per_m": 502, "ligand's_intrinsic_charge_e": -0.25, "ligand's_Bader_charge_e": -0.57, "electronic_energy_to_part_the_unrelaxed_fragments_kJ_per_mol": 536, "their_relaxation_afterwards_kJ_per_mol": {"the rest": -25, "the ligand": -6}}, "ceilings_on_the_rate": {"method": "A rough ceiling, as no path was searched: the equilibrium constant, times the rate at which the two products would rejoin if every collision of hard spheres 5 Å across did so, and at most kT/h. A barrier to rejoining, a change of spin or the need to line up makes the real rate lower, perhaps by powers of ten. It's the forward rate alone, in the high-pressure limit, so a small molecule at a reactor's pressure can be far slower, and a surface far faster. The rates aren't checked against measurements, and an error of 10 kJ/mol changes one 8-fold at 300 °C. The methods share their entropies, whose error can be tenfold too, and isn't in the spread.", "200 °C": {"log10_of_the_rate_per_s": {"ωB97M-V": -37.3, "PBE0-D3(BJ)": -35.6, "r²SCAN-D4": -35.6, "ωB97M(2)": -38.3, "CCSD(T)": -39.4}, "spread_across_methods_in_powers_of_ten": 3.8, "in_ωB97M-V": {"set_by": "the products' parting", "ΔH_kJ_per_mol": 505, "log10_of_the_prefactor_of_exp(−ΔH/RT)_per_s": 18.4}}, "300 °C": {"log10_of_the_rate_per_s": {"ωB97M-V": -27.5, "PBE0-D3(BJ)": -26.2, "r²SCAN-D4": -26.2, "ωB97M(2)": -28.4, "CCSD(T)": -29.3}, "spread_across_methods_in_powers_of_ten": 3.1, "in_ωB97M-V": {"set_by": "the products' parting", "ΔH_kJ_per_mol": 504, "log10_of_the_prefactor_of_exp(−ΔH/RT)_per_s": 18.4}}, "400 °C": {"log10_of_the_rate_per_s": {"ωB97M-V": -20.7, "PBE0-D3(BJ)": -19.5, "r²SCAN-D4": -19.5, "ωB97M(2)": -21.4, "CCSD(T)": -22.2}, "spread_across_methods_in_powers_of_ten": 2.6, "in_ωB97M-V": {"set_by": "the products' parting", "ΔH_kJ_per_mol": 503, "log10_of_the_prefactor_of_exp(−ΔH/RT)_per_s": 18.3}}}, "species": [{"species": "HfCl3(OMe)", "name": "trichloro(methoxo)hafnium", "formula": "CH3Cl3HfO", "spin": "singlet", "starts_relaxed": {"by the learned potential": 16, "by DFT, until clearly higher": 1}, "in_PBE0-D3(BJ)": {"bonds_to_the_centre": [{"ligand": "Cl", "count": 3, "distances_Å": {"Hf–Cl": 2.326}, "bond_order": 1.0, "relaxed_force_constant_N_per_m": 244, "ligand's_intrinsic_charge_e": -0.36}, {"ligand": "OMe", "count": 1, "distances_Å": {"Hf–O": 1.86}, "bond_order": 1.16, "relaxed_force_constant_N_per_m": 502, "ligand's_intrinsic_charge_e": -0.25}], "angles_degrees": {"Cl–Hf–Cl": [110, 111], "Cl–Hf–O": [108, 109]}, "centre's_charge_e": {"intrinsic": 1.33, "Bader": 2.5}, "dipole_moment_D": 3.25, "highest_filled_level_eV": -9.13, "orbital_gap_eV": 7.85, "zero_point_energy_kJ_per_mol": 118.8, "entropy_at_298_K_J_per_mol_K": 417, "strongest_harmonic_infrared_bands_[cm⁻¹,km/mol]": [[384, 181], [527, 33], [1232, 493], [3040, 66], [3121, 32]], "atoms_Å": "Hf 0.000 0.000 0.000; Cl 1.898 -0.433 -1.273; Cl -0.044 2.225 0.674; Cl -0.077 -1.409 1.849; C -2.625 -0.569 -1.841; O -1.499 -0.324 -1.052; H -3.245 0.328 -1.890; H -3.209 -1.384 -1.410; H -2.317 -0.846 -2.851"}}, {"species": "HfCl3", "name": "hafnium trichloride", "formula": "Cl3Hf", "spin": "doublet", "⟨S²⟩_in_ωB97M-V": 0.751, "starts_relaxed": {"by the learned potential": 16, "by DFT, until clearly higher": 5}, "in_PBE0-D3(BJ)": {"bonds_to_the_centre": [{"ligand": "Cl", "count": 3, "distances_Å": {"Hf–Cl": 2.307}, "bond_order": 1.06, "relaxed_force_constant_N_per_m": 251, "ligand's_intrinsic_charge_e": -0.33}], "angles_degrees": {"Cl–Hf–Cl": [120]}, "centre's_charge_e": {"intrinsic": 1.0, "Bader": 1.93}, "centre's_intrinsic_spin_population": 1.05, "dipole_moment_D": 0.0, "highest_filled_level_eV": -6.13, "orbital_gap_eV": 3.63, "zero_point_energy_kJ_per_mol": 8.3, "entropy_at_298_K_J_per_mol_K": 347, "strongest_harmonic_infrared_bands_[cm⁻¹,km/mol]": [[393, 173]], "atoms_Å": "Hf 0.000 0.000 0.000; Cl 0.525 -2.243 0.124; Cl -2.089 0.659 -0.722; Cl 1.567 1.585 0.594"}}, {"species": "OMe", "name": "methoxyl radical", "formula": "CH3O", "smiles": "C[O]", "spin": "doublet", "⟨S²⟩_in_ωB97M-V": 0.754}], "run_times": ["search over shapes, conformers and spins, with the learned potential OrbMol-v2, 3 runs (4 to 9 atoms): 13 to 37 s each on 4 vCPUs (AMD EPYC).", "PBE0-D3(BJ) relaxations and vibrations, in the DFT code (9 atoms): 167 s on 8 vCPUs (AMD EPYC).", "single points in four functionals, with PBE0's charges and bond orders, in the DFT code (9 atoms): 55 s on 8 vCPUs (AMD EPYC).", "PBE0-D3(BJ) relaxations and vibrations, in the DFT code, 2 runs (4 to 5 atoms): 26 to 500 s each on 4 vCPUs (AMD EPYC).", "single points in four functionals, with PBE0's charges and bond orders, in the DFT code, 2 runs (4 to 5 atoms): 17 to 69 s each on 4 vCPUs (AMD EPYC).", "PBE0 single points without and with spin–orbit coupling, in the DFT code, 3 runs (4 to 9 atoms): 7 to 28 s each on 4 vCPUs (AMD EPYC).", "CCSD(T) in a triple-zeta basis, and MP2 in a quadruple-zeta one, in the DFT code (9 atoms): 101 s on 16 vCPUs (AMD EPYC).", "CCSD(T) in a triple-zeta basis, and MP2 in a quadruple-zeta one, in the DFT code (4 atoms): 118 s on 8 vCPUs (AMD EPYC).", "CCSD(T) in a triple-zeta basis, and MP2 in a quadruple-zeta one, in the DFT code (5 atoms): 16 s on 4 vCPUs (AMD EPYC).", "PBE0-D3(BJ) single points of the two unrelaxed fragments, in the DFT code (4 atoms): 19 s on 4 vCPUs (AMD EPYC)."]}